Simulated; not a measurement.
{"formula": "SiC", "space_group": "P6_3mc", "property": "relaxed structure and formation energy", "method": {"name": "r²SCAN", "program": "dft", "known_error": "On alloys and other crystals with few anions or none in our tests, it missed measured formation enthalpies by 0.05 eV per atom and volumes by 1.5% on average. Its competing phases and elements may have used one too. Put on one zero, their energies agreed within 0.13 meV per atom in nine of ten, but about one magnetic run in fifty ended in another state."}, "notes": ["A learned potential took the relaxation's first steps, and DFT finished it. No distortion of lower symmetry was looked for, except any that an order of spins or orbitals brings, so the crystal may be unstable against one.", "The hull is built from a list of measured and predicted phases of these elements, in the same method. Most of those were relaxed by a learned potential and then loosely by DFT, which in a few left the potential's cell as it was.", "A label such as Si1 counts that element's sites, in the structure's order.", "The formation energy is relative to diamond Si and graphite.", "The list of phases keeps few compounds that are far from stable, so others may well be bound, and the lowest mixture would then be lower.", "The gap in r²SCAN is typically 20 to 30% too narrow, by our tests."], "caution": "Some of these results are doubtful; see the notes after them.", "structure": {"cell": {"a": 3.079, "c": 20.137}, "sites": [["Si", "2a", 0, 0, 0], ["Si", "2b", "1/3", "2/3", 0.1249], ["Si", "2b", "1/3", "2/3", 0.3751], ["Si", "2b", "1/3", "2/3", 0.75], ["C", "2a", 0, 0, 0.0938], ["C", "2b", "1/3", "2/3", 0.2186], ["C", "2b", "1/3", "2/3", 0.4688], ["C", "2b", "1/3", "2/3", 0.844]], "relaxed_in": "r²SCAN", "before_relaxation": {"source": "a measured one from the Crystallography Open Database", "space_group": "P6_3mc", "cell": {"a": 3.079, "c": 20.146}, "sites": [["Si", "2a", 0, 0, 0], ["Si", "2b", "1/3", "2/3", 0.125], ["Si", "2b", "1/3", "2/3", 0.375], ["Si", "2b", "1/3", "2/3", 0.75], ["C", "2a", 0, 0, 0.094], ["C", "2b", "1/3", "2/3", 0.219], ["C", "2b", "1/3", "2/3", 0.469], ["C", "2b", "1/3", "2/3", 0.844]]}}, "values": {"formation_energy_eV_per_atom": -0.3, "energy_above_hull_meV_per_atom": 0, "cohesive_energy_eV_per_atom": 6.44, "band_gap_eV": 2.13, "gap_is_direct": false, "least_direct_gap_eV": 3.27, "density_g_per_cm3": 3.22, "volume_Å3_per_atom": 10.33, "magnetic_order": "none", "dimensions_of_bonding": 3, "is_polar": true, "nearest_neighbours_Å": {"Si–C": 1.88}, "neighbours": {"Si1, Si2, Si3 and Si4": "4 C at 1.88 to 1.89 Å [SiC₄ tetrahedron]", "C1, C2, C3 and C4": "4 Si at 1.88 to 1.89 Å"}, "shortest_distances_of_other_pairs_Å": {"Si–Si": 3.08}, "lowest_mixture_of_other_formulas": [{"formula": "C", "share_of_atoms": 0.5}, {"formula": "Si", "share_of_atoms": 0.5}], "energy_above_that_mixture_meV_per_atom": -300}, "measured": ["Measured at an unlisted temperature: a = 3.079 Å and c = 20.146 Å (Ramsdell and Kohn, Acta Crystallographica 5, 215, 1952; COD 2310932). The relaxed volume is the same. In the measured cell, the relaxed fractional coordinates put every atom within 0.01 Å of its measured place.", "The measured band gap is 2.8 eV, the lowest indirect exciton gap, at an unstated temperature, taken here to be of the form with space group P6_3mc (quoted by Adachi, Optical Constants of Crystalline and Amorphous Semiconductors, 1999).", "The measured birefringence is 0.0377, for yellow light, by interference fringes in a prism, on a nitrogen-doped crystal (Golightly, The Canadian Mineralogist, 1969).", "A measured gap includes the effects of vibrations and of spin–orbit coupling, which usually narrow it, and an optical one is lower again by the exciton's binding. Where the gap is indirect, a value that isn't said to be direct or indirect may be the lowest direct gap.", "Measured: band gap 2.86 eV (8H, indirect, exciton gap).", "Measured on SiC (phase not stated): cohesive energy 6.34 eV per atom.", "Measured on SiC (zinc blende, F-43m): cohesive energy 1185 kJ/mol, or 6.141 eV per atom.", "Measured on SiC (phase not stated): cohesive energy 1230 kJ/mol.", "Measured on SiC (α, P63mc): density 3.2 g/cm³ (ceramic, sintered).", "Measured on SiC (2H wurtzite, P63mc): density 3.2 g/cm³ (single crystal, X-ray density, X-ray diffraction).", "Measured on SiC (4-layer polytype, P63mc): density 3.21 g/cm³ (ceramic, sintered, mixed 4H/6H, powder with 0.6 wt% O).", "Measured on SiC (β, cubic, F-43m): formation enthalpy -65.3 kJ/mol (298 K).", "Measured on SiC (phase not stated): formation enthalpy -65.3 kJ/mol (298 K).", "Measured on SiC (β, F-43m): formation enthalpy -65.27 kJ/mol (298.15 K).", "Measured on SiC (cubic, F-43m): smallest direct gap 6.0 eV (300 K).", "Measured on SiC (3C, F-43m): smallest direct gap 6.0 eV (298 K).", "Measured: volume 10.34 Å³/atom (8-layer polytype, diffraction)."], "notes_on_the_results": {"notes": ["One structure of this formula that might lie lower, SiC (a second form in space group R3m, with 98 atoms in its primitive cell), went uncalculated, so the energy above the hull may be too low.", "Through its 4 C, each Si shares corners with 12 Si (Si–C–Si 109 to 110°).", "Another structure of this formula, one from the Materials Project in space group R3m, is level with the crystal, and has nearly the same volume.", "The relaxed crystal is itself among the listed phases, one from the Materials Project, and the Materials Project or the COD lists a sample in its space group.", "No moments survive from a start with parallel spins.", "The band gap is indirect, from Γ to M. The least direct gap lies at M."]}, "run_times": {"relaxation_and_ground_state": ["r²SCAN single point, 2 runs (16 atoms): 9 s (128 k-points, spin-polarised) and 23 s (288 k-points) on 4 vCPUs.", "r²SCAN relaxation (16 atoms, 128 k-points, 5 steps): 15 s on 4 vCPUs (Intel Xeon Platinum 8488C).", "r²SCAN single point with band energies, 3 runs (16 atoms, 128 k-points): from 5 s (bands at 19 k-points) to 8 s (bands at 52 k-points) on 4 vCPUs (AMD EPYC), summing to 20 s.", "Together these used 4.5 vCPU-minutes."]}}